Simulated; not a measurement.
{"formula": "LaSe", "space_group": "Fm-3m", "property": "relaxed structure and ground state", "method": {"name": "r²SCANh", "program": "dft", "in_general": "The crystal is relaxed with density functional theory in a plane-wave PAW code, using r²SCANh, a hybrid of r²SCAN with a tenth of exact exchange, with spin. DFT starts from a learned potential's guess (PET-MAD or PET-OMat) where that lies near the starting structure, and from the starting structure too where the guess goes far. A few collinear magnetic orders are tried wherever a moment survives, and the relaxation keeps the starting symmetry unless such an order lowers it. All this is at 0 K, for perfectly ordered crystals, without zero-point energy, spin–orbit coupling, a Hubbard U or long-range dispersion forces. Here r²SCAN relaxes each crystal first and searches its magnetic orders. r²SCANh then relaxes it again on a coarser k-mesh, and its energy is corrected to the usual mesh by the change that r²SCAN shows between the two. That leaves an error of about 2 meV per atom in an insulator, and up to 20 in a metal. Where both functionals give a crystal no moments and a gap of over 0.15 eV, and r²SCAN shows that the coarser mesh displaces its structure, that is corrected in the same way."}, "notes": ["r²SCANh began from r²SCAN's result, and ran on a coarser k-mesh. Its energy is corrected to the usual mesh by the change that r²SCAN shows between the two, which in a metal leaves it uncertain by 5 to 20 meV per atom."], "structure": {"cell": {"a": 6.097}, "sites": [["La", "4a", 0, 0, 0], ["Se", "4b", 0.5, 0.5, 0.5]], "relaxed_in": "r²SCANh", "starting_structure": "a measured one from the Crystallography Open Database", "before_relaxation": {"space_group": "Fm-3m", "cell": {"a": 6.044}, "sites": [["La", "4a", 0, 0, 0], ["Se", "4b", 0.5, 0.5, 0.5]]}}, "values": {"volume_Å3_per_atom": 28.32, "density_g_per_cm3": 6.39, "formation_energy_eV_per_atom": -2.304, "band_gap_eV": 0.0, "magnetic_order": "none"}, "measured": ["Measured at an unlisted temperature: a = 6.044 Å (Inorganic Materials (USSR) 5, 217, 1969; COD 1539378). The relaxed volume is 2.6% larger."], "notes_on_the_results": {"notes": ["Relaxed LaSe: space group Fm-3m, 2 atoms in the primitive cell, 28.32 Å³ per atom, 6.39 g/cm³", "Neighbours: La has 6 Se at 3.05 Å [LaSe₆ octahedron]. Se has 6 La at 3.05 Å.", "Formation energy: −2.304 eV per atom, from double hcp La (space group P6_3/mmc) and trigonal Se (space group P3_121).", "Magnetism: no moments. No lower state with moments came from a search in r²SCAN. r²SCANh wasn't started with opposed spins, with which it often opens a gap in a salt whose d levels are partly filled. So such a state may lie lower.", "r²SCAN had relaxed the crystal to 28.46 Å³ per atom.", "Band gap (r²SCANh): none, so it is a metal."]}, "run_times": {"this_calculation": ["r²SCAN single point, 6 runs (2 atoms): from 2 s (9×9×9 k-mesh) to 5 s (1,024 k-points, spin-polarised, light settings) on 4 vCPUs, summing to 21 s.", "r²SCAN relaxation, 2 runs (2 atoms, 4 steps): 10 s (12×12×12 k-mesh) and 11 s (16×16×16 k-mesh) on 4 vCPUs.", "r²SCAN+U single point, 10 runs: from 3 s (2 atoms, 1,024 k-points, light settings) to 51 s (4 atoms, 512 k-points, spin-polarised, light settings) on 4 vCPUs (Intel Xeon), summing to 3.0 min.", "r²SCANh relaxation (2 atoms, 9×9×9 k-mesh, 4 steps): 2.0 min on 16 vCPUs (Intel Xeon).", "Together these used 46 vCPU-minutes."]}}